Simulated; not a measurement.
{"material": "amorphous SiO₂/largely crystalline HfO₂ with an oxide layer of 75% Hg and 25% Ta", "family": "dipole layers between amorphous silica and largely crystalline hafnia", "design": {"dopant": "Hg", "codopant": "Ta", "share": 25}, "added_cations_1e14_per_cm2": {"Hg": 5.44, "Ta": 1.81}, "method": "Learned potentials made this structure. NEP89 quenched the two films, and PET-MAD relaxed them, and then, with every mass set to 25 u, melted the middle of the stack at 5000 K, held it at 3200 K for 4.5 ps, cooled it to 1400 K in 9 ps and then to 100 K, and relaxed it. r²SCAN at 500 eV (PAW, Γ point, dipole correction) then relaxed it for up to 12 steps, towards 0.12 eV/Å. Atoms tagged 0 stayed where the potentials put them, and those tagged 2 moved as one body. The undoped stacks' and crystalline oxides' values were calculated beforehand in the DFT code, with the same PAW files. A threshold shift is the vacuum step of a blank, which is the same stack with a layer of HfO₂, less this stack's.", "check_against_measurements": "This method missed its check: for six elements, differences between mean shifts were 0.32 V off, where 0.25 was allowed and predicting no change gives 0.44. That supports a large change's direction, and not its size. The other quantities are unchecked. No measured shift was compared for Hg.", "limits": "There is no silicon channel, gate metal or fixed charge, and the layer was put at the interface by hand. The potentials have no explicit long-range electrostatics. PET-MAD's energies favour large dipoles more than r²SCAN's do, so it probably exaggerates differences between layers. The slab's free faces can set its gap. The melt's height is fixed by an assumed volume for each oxide, which the added thickness mostly repeats.", "note": "This is one small glass. Its step scatters from glass to glass by 0.6 to 1.2 V, depending on the layer, so only the mean of many is a prediction. A state's shares are as the DFT code divides it among the atoms, and another division would give other shares.", "zero_of_the_shifts": "The blank only adds HfO₂ to HfO₂, which should shift nothing, yet its vacuum step lies 0.26 ± 0.05 V from that of the stack with no layer, for an unknown cause. So the zero of these shifts is unsure by about that much, and those from the blank were mostly more negative than the measured ones.", "r2SCAN": {"vacuum_step_hafnia_less_silica_eV": -1.943, "slab_gap_eV": 2.441, "highest_filled_state_shares": {"Si": 0.04, "O": 0.82, "Hf": 0.0, "Hg": 0.14, "Ta": 0.0}, "lowest_empty_state_shares": {"Si": 0.02, "O": 0.54, "Hf": 0.03, "Hg": 0.39, "Ta": 0.01}, "threshold_shift_V": 0.148, "largest_force_left_eV_per_angstrom": 0.052, "dopants": {"Hg": {"effective_coordination_number": 2.36, "oxygen_bond_angstrom": 2.038, "share_of_its_oxygens_on_Si": 0.58, "share_of_its_oxygens_on_Hf": 0.42}, "Ta": {"effective_coordination_number": 5.1, "oxygen_bond_angstrom": 1.938, "share_of_its_oxygens_on_Si": 0.22, "share_of_its_oxygens_on_Hf": 0.67}}, "Si_O_Si_bridges": 42, "oxygens_on_one_Si": 12, "O_O_bonds": 0}, "structure_from_the_learned_potentials": {"cell_angstrom": [10.5, 10.5, 29.0], "elements": "Si O O Si O O Si O O O O O O O O O O O Si Si O Si O O O O Si Si O O Si O O Si Si O Si O Si Si O O O O Si Si O O O O O O O Si Si O O O Si Si Si O O Si O O O Si O O O Si O O O O Hf O O O O Hf O O O O Hf O O O O O O Hf O Hf O O Hf O O O O Hf Hf Hf Hf Hf O Hf Hf Hf Hf O Hf Hf Hf O Hf O O O O Hf O Hf O O O O O O O O O O Hf O O Hf O Hf O O O O O Hg Hg Hg O O O Hg Ta Hg Hg O O O O Ta O", "tags": "0010011010001101100100001001101110110010011110000110110111001001011101011112112111121122221212222122122211212111212211221112211122121222112221121111111111111111111", "positions_angstrom": [[9.808, 4.388, 5.949], [6.827, 3.411, 7.743], [9.716, 6.896, 12.018], [0.954, 9.727, 6.397], [6.502, 7.398, 5.401], [4.864, 6.759, 9.895], [2.99, 4.478, 9.052], [2.878, 5.903, 8.305], [8.486, 7.631, 9.734], [0.759, 0.532, 5.411], [5.803, 4.938, 5.953], [9.678, 7.114, 7.404], [5.084, 5.64, 12.497], [4.372, 1.066, 11.48], [9.866, 4.404, 7.564], [3.011, 8.332, 9.133], [9.642, 1.362, 11.898], [4.779, 7.23, 7.238], [6.358, 0.833, 6.385], [8.68, 0.291, 11.097], [8.28, 4.0, 5.555], [10.03, 7.358, 5.841], [0.396, 3.266, 5.456], [7.738, 0.859, 7.283], [6.061, 4.563, 10.201], [0.888, 8.255, 5.715], [6.811, 3.658, 6.146], [9.643, 7.994, 10.808], [2.513, 9.805, 11.194], [4.859, 0.7, 7.101], [0.077, 4.297, 9.025], [2.491, 7.247, 11.636], [6.082, 2.734, 12.351], [3.263, 0.778, 7.535], [5.828, 3.448, 9.021], [3.425, 4.692, 10.648], [3.914, 7.117, 8.581], [10.159, 9.804, 7.419], [5.917, 1.561, 11.278], [6.037, 6.415, 6.596], [4.265, 3.652, 8.562], [0.636, 3.493, 12.568], [6.048, 2.019, 9.73], [1.615, 3.723, 8.831], [4.875, 5.468, 10.887], [0.844, 1.93, 6.261], [7.196, 6.24, 7.754], [6.655, 10.052, 5.404], [10.175, 5.834, 5.275], [1.738, 1.742, 11.112], [0.052, 5.664, 9.812], [2.39, 1.992, 6.824], [0.561, 8.388, 10.159], [2.976, 0.754, 10.707], [7.415, 8.677, 5.798], [9.084, 9.318, 11.605], [10.05, 3.119, 10.084], [3.211, 0.9, 9.131], [9.21, 0.554, 7.93], [8.287, 7.394, 8.173], [0.27, 2.409, 11.342], [6.299, 2.237, 5.54], [8.869, 8.301, 5.153], [2.15, 8.365, 10.541], [10.222, 1.77, 7.461], [3.258, 5.873, 14.502], [7.114, 0.474, 11.468], [4.804, 5.459, 14.114], [7.6, 8.695, 7.44], [8.999, 0.43, 9.52], [2.43, 9.941, 7.065], [9.58, 4.289, 15.812], [4.628, 1.277, 17.713], [5.27, 9.655, 15.222], [6.919, 5.369, 19.802], [6.224, 9.019, 23.835], [7.273, 6.022, 16.312], [2.38, 5.226, 20.168], [2.726, 9.022, 23.837], [8.398, 4.876, 14.784], [9.672, 0.159, 20.219], [8.502, 1.321, 16.317], [8.526, 2.184, 18.05], [4.471, 6.616, 21.833], [9.51, 2.75, 20.18], [3.274, 0.034, 20.12], [4.469, 2.619, 23.409], [9.723, 6.58, 23.794], [0.973, 9.341, 22.024], [2.723, 3.767, 23.847], [1.475, 5.87, 17.9], [6.22, 1.326, 23.78], [6.559, 1.637, 15.99], [2.723, 10.456, 22.304], [0.965, 1.371, 21.824], [6.225, 10.457, 22.307], [4.469, 1.366, 21.823], [5.872, 6.395, 14.937], [9.724, 10.46, 22.31], [9.724, 9.024, 23.842], [0.954, 3.158, 18.192], [4.474, 9.339, 22.018], [7.973, 1.37, 21.828], [4.475, 7.873, 23.414], [8.307, 4.014, 19.17], [4.986, 3.114, 16.546], [0.97, 2.618, 23.414], [0.91, 6.79, 19.689], [6.218, 3.767, 23.837], [0.615, 1.646, 19.664], [7.908, 1.08, 19.713], [7.752, 7.128, 19.808], [7.976, 7.873, 23.414], [6.16, 8.081, 20.211], [6.221, 5.207, 22.313], [2.722, 5.208, 22.319], [4.261, 8.772, 19.846], [4.666, 8.939, 17.938], [0.974, 7.875, 23.419], [9.721, 1.328, 23.784], [6.668, 2.702, 19.737], [2.504, 7.888, 19.747], [3.184, 4.462, 16.736], [9.723, 5.21, 22.32], [7.976, 6.619, 21.832], [4.598, 1.784, 19.752], [9.625, 5.498, 20.102], [6.063, 0.227, 20.131], [7.974, 4.093, 22.027], [7.977, 9.342, 22.022], [9.807, 7.944, 18.989], [2.723, 6.58, 23.79], [4.385, 3.548, 18.599], [2.719, 1.325, 23.775], [0.972, 4.094, 22.032], [6.226, 6.577, 23.784], [5.728, 10.28, 17.004], [2.586, 2.494, 19.91], [4.468, 4.09, 22.022], [7.971, 2.621, 23.414], [9.72, 3.77, 23.846], [9.088, 8.786, 17.281], [7.675, 10.231, 17.821], [0.969, 6.621, 21.836], [0.484, 5.011, 15.351], [1.848, 7.719, 15.864], [9.359, 10.126, 15.817], [7.399, 3.657, 13.453], [9.395, 7.406, 13.889], [3.548, 8.704, 15.403], [6.397, 4.415, 17.026], [9.698, 2.721, 15.514], [0.508, 0.337, 18.054], [1.797, 0.991, 16.683], [2.521, 4.074, 18.691], [1.247, 5.538, 11.71], [1.957, 2.716, 13.963], [4.986, 3.941, 14.656], [8.967, 7.378, 15.819], [3.113, 1.922, 15.415], [8.999, 4.83, 17.239], [2.019, 5.856, 16.026], [7.459, 7.458, 17.737]]}, "structure_after_r2SCAN": {"cell_angstrom": [10.5, 10.5, 29.0], "elements": "Si O O Si O O Si O O O O O O O O O O O Si Si O Si O O O O Si Si O O Si O O Si Si O Si O Si Si O O O O Si Si O O O O O O O Si Si O O O Si Si Si O O Si O O O Si O O O Si O O O O Hf O O O O Hf O O O O Hf O O O O O O Hf O Hf O O Hf O O O O Hf Hf Hf Hf Hf O Hf Hf Hf Hf O Hf Hf Hf O Hf O O O O Hf O Hf O O O O O O O O O O Hf O O Hf O Hf O O O O O Hg Hg Hg O O O Hg Ta Hg Hg O O O O Ta O", "tags": "0010011010001101100100001001101110110010011110000110110111001001011101011112112111121122221212222122122211212111212211221112211122121222112221121111111111111111111", "positions_angstrom": [[9.808, 4.388, 5.949], [6.827, 3.411, 7.743], [9.741, 6.948, 12.0], [0.954, 9.727, 6.397], [6.502, 7.398, 5.401], [4.873, 6.77, 9.87], [2.979, 4.472, 9.037], [2.878, 5.903, 8.305], [8.453, 7.63, 9.735], [0.759, 0.532, 5.411], [5.803, 4.938, 5.953], [9.678, 7.114, 7.404], [5.004, 5.745, 12.443], [4.353, 0.961, 11.452], [9.866, 4.404, 7.564], [3.019, 8.348, 9.114], [9.66, 1.367, 11.874], [4.779, 7.23, 7.238], [6.358, 0.833, 6.385], [8.676, 0.314, 11.091], [8.28, 4.0, 5.555], [10.03, 7.358, 5.841], [0.396, 3.266, 5.456], [7.738, 0.859, 7.283], [6.044, 4.557, 10.217], [0.888, 8.255, 5.715], [6.811, 3.658, 6.146], [9.633, 8.012, 10.772], [2.384, 9.84, 11.152], [4.859, 0.7, 7.101], [0.074, 4.301, 9.015], [2.464, 7.287, 11.575], [5.899, 2.694, 12.378], [3.263, 0.778, 7.535], [5.826, 3.444, 9.023], [3.399, 4.707, 10.629], [3.914, 7.117, 8.581], [10.159, 9.804, 7.419], [5.868, 1.534, 11.281], [6.037, 6.415, 6.596], [4.265, 3.652, 8.562], [0.547, 3.57, 12.491], [6.029, 2.021, 9.744], [1.608, 3.719, 8.815], [4.845, 5.483, 10.85], [0.844, 1.93, 6.261], [7.196, 6.24, 7.754], [6.655, 10.052, 5.404], [10.175, 5.834, 5.275], [1.748, 1.812, 11.118], [0.054, 5.663, 9.806], [2.39, 1.992, 6.824], [0.526, 8.39, 10.068], [2.933, 0.766, 10.695], [7.415, 8.677, 5.798], [9.083, 9.336, 11.58], [10.025, 3.11, 10.035], [3.184, 0.922, 9.124], [9.21, 0.554, 7.93], [8.287, 7.394, 8.173], [0.249, 2.434, 11.302], [6.299, 2.237, 5.54], [8.869, 8.301, 5.153], [2.104, 8.393, 10.48], [10.222, 1.77, 7.461], [2.912, 6.014, 14.251], [7.121, 0.515, 11.498], [4.493, 5.654, 14.005], [7.6, 8.695, 7.44], [8.982, 0.432, 9.514], [2.43, 9.941, 7.065], [9.219, 4.558, 15.614], [4.286, 1.51, 17.568], [4.918, 9.908, 14.987], [6.503, 5.661, 19.604], [5.8, 9.311, 23.625], [6.915, 6.289, 16.157], [1.963, 5.512, 19.954], [2.302, 9.314, 23.627], [8.038, 5.185, 14.604], [9.257, 0.461, 20.006], [8.123, 1.57, 16.111], [8.136, 2.437, 17.833], [4.046, 6.908, 21.622], [9.08, 3.044, 19.953], [2.857, 0.323, 19.906], [4.045, 2.91, 23.198], [9.298, 6.872, 23.583], [0.548, 9.633, 21.813], [2.298, 4.059, 23.636], [1.1, 6.175, 17.656], [5.796, 1.617, 23.569], [6.174, 1.87, 15.818], [2.299, 10.748, 22.093], [0.541, 1.662, 21.614], [5.8, 10.748, 22.096], [4.044, 1.658, 21.613], [5.445, 6.658, 14.874], [9.3, 10.752, 22.099], [9.3, 9.316, 23.631], [0.568, 3.446, 17.969], [4.049, 9.631, 21.807], [7.549, 1.661, 21.617], [4.05, 8.164, 23.203], [7.868, 4.297, 18.934], [4.684, 3.344, 16.434], [0.546, 2.91, 23.203], [0.499, 7.06, 19.474], [5.793, 4.059, 23.626], [0.205, 1.958, 19.467], [7.49, 1.355, 19.501], [7.335, 7.414, 19.615], [7.551, 8.164, 23.204], [5.732, 8.35, 20.002], [5.797, 5.499, 22.102], [2.297, 5.5, 22.109], [3.841, 9.056, 19.636], [4.23, 9.212, 17.72], [0.549, 8.166, 23.208], [9.296, 1.62, 23.574], [6.255, 2.972, 19.516], [2.085, 8.169, 19.56], [2.838, 4.748, 16.549], [9.298, 5.502, 22.11], [7.552, 6.91, 21.621], [4.186, 2.064, 19.567], [9.198, 5.789, 19.892], [5.65, 0.492, 19.943], [7.549, 4.384, 21.816], [7.552, 9.633, 21.811], [9.41, 8.229, 18.81], [2.299, 6.871, 23.58], [3.997, 3.814, 18.416], [2.294, 1.617, 23.564], [0.548, 4.386, 21.821], [5.802, 6.868, 23.574], [5.336, 10.514, 16.787], [2.178, 2.8, 19.715], [4.044, 4.381, 21.811], [7.547, 2.913, 23.203], [9.296, 4.061, 23.636], [8.696, 9.058, 17.109], [7.269, 10.484, 17.619], [0.544, 6.913, 21.626], [0.13, 5.238, 15.127], [1.51, 7.946, 15.515], [9.034, 10.388, 15.669], [7.099, 3.864, 13.355], [9.216, 7.584, 13.789], [3.203, 8.948, 15.095], [6.135, 4.64, 16.926], [9.27, 2.99, 15.298], [0.188, 0.608, 17.905], [1.56, 1.225, 16.614], [2.128, 4.363, 18.476], [1.228, 5.594, 11.728], [1.844, 2.875, 13.9], [4.711, 4.151, 14.557], [8.574, 7.649, 15.66], [2.939, 2.115, 15.381], [8.677, 5.105, 17.046], [1.663, 6.099, 15.792], [7.055, 7.735, 17.552]]}, "run_times": ["melt and quench of 2 cells with the learned potential PET-MAD, 64 runs (163 atoms): 2,090 to 4,747 s each on 4 vCPUs (AMD EPYC, Intel Xeon).", "r²SCAN relaxation, 121 runs (163 atoms): 178 to 1,068 s each on 16 vCPUs (AMD EPYC, Intel Xeon).", "HSE06 single point, 3 runs (163 atoms): 569 to 988 s each on 16 vCPUs (AMD EPYC, Intel Xeon)."]}